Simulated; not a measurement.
{"formula": "Cu2Cr3TaS8", "space_group": "R-3m", "property": "lattice thermal conductivity", "of": {"temperature_K": 300}, "method": {"name": "harmonic phonons by finite displacements in r²SCAN", "program": "Our DFT code for the forces and phonopy 4.13 for the interpolation, with our own scripts for the force constants and sums", "known_error": "In our tests of r²SCAN, 11 of 136 crystals with a measured structure had an imaginary mode, and in 7 crystals whose lowest mode was at 20i to 73i cm⁻¹, VASP's lay within 9 cm⁻¹ of it."}, "notes": ["The electrons are smeared by 0.15 eV, which weakens any anomaly that comes from the Fermi surface.", "The k-points can move a metal's low modes far: in our tests a denser mesh raised one by half in one metal, and made a large imaginary one real in another.", "Wavevectors q are in the reciprocal axes of the conventional cell.", "The values leave out spin–orbit coupling.", "The remaining notes are on the crystal's structure and ground state.", "r²SCAN can choose the wrong magnetic order, or give one to a crystal that really has none."], "caution": "Some of these results are doubtful; see the notes after them.", "structure": {"cell": {"a": 7.084, "c": 16.985}, "sites": [["Cu", "6c", 0, 0, 0.3729], ["Cr", "9d", 0.5, 0, 0.5], ["Ta", "3a", 0, 0, 0], ["S", "6c", 0, 0, 0.2408], ["S", "18h", 0.1599, 0.8401, 0.0862]], "relaxed_in": "r²SCAN", "starting_structure": "a calculated one from the Materials Project"}, "values": {"conductivity_W_per_m_K": null}, "ground_state": {"method": "r²SCAN", "program": "our DFT code", "energy_above_hull_meV_per_atom": 0, "magnetic_order": "antiferromagnetic"}, "notes_on_the_results": {"notes": ["No conductivity was calculated, since the Boltzmann equation needs every phonon to be real.", "The imaginary modes weren't calculated again with more k-points, although too few can make one where the bands are steep.", "There are imaginary modes at 1 of the 4 wavevectors that were calculated. The lowest calculated mode is 40i cm⁻¹ at q = (1/2, 0, 1/2). It has 75% of its kinetic energy on Ta, 13% on Cu and 11% on S. Ta moves furthest. So in r²SCAN the crystal would distort at 0 K, but that functional can invent such a mode in a magnetic metal. In our test it gave a stable ferromagnet (hcp Co) a mode of about 250i cm⁻¹ in two codes, where PBEsol has a real one at 266 cm⁻¹.", "The remaining notes are on the crystal's structure and ground state.", "Calculated moments can open a gap as narrow as this crystal's in one that is really a metal, as r²SCAN's do in TaSe₂, though a real gap may also be wider."]}, "run_times": {"this_property": ["Our DFT code, r²SCAN single point, 48 runs (spin-polarised): from 29 s (28 atoms, 108 k-points) to 3.9 min (56 atoms, 54 k-points) on 16 vCPUs (AMD EPYC), summing to 1.9 h.", "phonopy, phonon spectrum and thermal properties from given force constants (14 atoms): 2 s on 4 vCPUs (AMD EPYC).", "phonopy, phonon density of states from given force constants (14 atoms): 2 s on 4 vCPUs (AMD EPYC).", "Together these used 31 vCPU-hours."]}}